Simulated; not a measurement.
{"film": "amorphous HfAl₂O₅", "guest": "Sc", "method": "Plane-wave PAW DFT in our DFT code, at Γ, in fixed periodic cells with one added atom of the guest. Many starts were proposed by a learned potential, and r²SCAN found every structure here, with a cutoff of 330 eV, coarse grids and a held total spin. Energies are single points at those structures, with a free spin and the program's search for lower electronic states, in r²SCAN, r²SCAN+rVV10 and PBEsol at 570 eV, and in HSE06 and DD-PBE0 at 510 eV. (The cutoffs are smooth, and the program's warnings quote their upper ends, 10% higher.) Another method may prefer another site, spin or path than r²SCAN's. DD-PBE0 is PBE0 with 1/ε∞ of exact exchange, here 0.3. A full shell with a wide gap was tested for a magnetic state only in r²SCAN. There is no spin–orbit coupling, and no thermal or zero-point term. A cell's highest filled and lowest empty Kohn–Sham levels are given where they lie at the guest, shifted for its images, which can put them outside the gap.", "cells": "The film is modelled by 6 periodic cells, with no surface, which were chosen from 8 for a low energy and a wide gap. First the learned potential PET-MAD-S 1.6 quenched them from the melt at a median rate of about 70 K/ps, with springs to keep hot anions from pairing. r²SCAN, in an earlier build of our DFT code, then aged each by keeping whichever of over 100 local disturbances lowered it, and r²SCAN+rVV10 relaxed it to zero stress. This record uses 2 of them.", "check_against_measurements": "We found no measured energy of solution or charge level to check these against. Ten ions' bonds in silica, two silicate glasses and As₂Se₃ were a mean of 3.7% from those in X-ray absorption, and mostly too long, which missed our mark of 3%. The measured ions have compensating charges nearby, which these lack, and six are in a glass of another composition.", "known_errors": "Cells scatter by a median 0.14 eV, and in 10 trials another seed's first search moved the stablest energy by a mean of 0.15 eV (each about 6% of a typical one), and at worst by 0.65 eV. In cells four times as large, 9 energies at charge +1 moved by a mean of 0.02 eV (about 1%), 16 at +2 by 0.10 eV (2%), and 10 at higher charges by 0.25 eV (5%), and at worst by 0.53 eV. About a tenth of charged sites have a potential that is centred away from the guest, and can be further off. VASP's r²SCAN, at the same structures, differed from 21 energies of solution by a mean of 0.04 eV (1.5%). A search twice as hard found a site over 0.1 eV lower for 16 of 81 charges, and ended that much higher for 3. Real films have rarer and deeper sites, and other defects, than a few small cells do, and their density may differ.", "film_alone": {"atoms_in_a_cell": {"Al": 28, "Hf": 14, "O": 70}, "density_g_per_cm3": 5.83, "r²SCAN_permittivity_at_Γ_as_a_median_of_three_cells": {"static": 13.56, "optical": 3.38}, "gap_at_Γ_eV": {"r²SCAN": 4.77, "r²SCAN+rVV10": 4.72, "PBEsol": 4.12, "HSE06": 5.89, "DD-PBE0": 7.15}}, "definitions": "An energy of solution is that of moving one atom from its own crystal (hcp Sc, relaxed in each semilocal method on a dense mesh), or from the vacuum, to the lowest site found in a cell. Any electrons go to or from the middle of that method's gap. A real contact sets another Fermi level, and each eV higher adds the charge × 1 eV, so a negative energy needn't mean that the metal dissolves. A charge is the whole cell's, and needn't be the guest's oxidation state. Its images are corrected by Kumagai and Oba's scheme. Charges from 0 to +3 were tried. A learned potential relaxed over 100 starts in a cell, in its voids and its bonds, and at each charge r²SCAN relaxed the lowest few and some others. In cell 1 r²SCAN also started from low sites found there for Sn, Fe and Au. In cell 2 r²SCAN also started from low sites found there for Ir, Ti and Au. The guest replaces no atom, so a slow reaction with the film could end lower. A charge has values only if r²SCAN leaves no loose electron, hole or spin in the film in at least half of the cells, though the film's own bonds may take up or give a pair of electrons. A level under 0 or over the gap lies in a band. Two of the film's atoms count as bonded up to 0.33 Å over their covalent radii's sum, unless both are Si, Ge, B or P and they share two or more N, O or C neighbours. A bond is listed as broken or made only if their distance also changes by over 0.5 Å, and a metal's contacts with metals, Si or Ge aren't listed.", "stablest_charge_at_mid-gap": {"r²SCAN": "+3", "r²SCAN+rVV10": "+3", "PBEsol": "+3", "HSE06": "+3", "DD-PBE0": "+3"}, "its_mean_energy_of_solution_eV": {"from_its_crystal": {"r²SCAN": -4.55, "r²SCAN+rVV10": -4.79, "PBEsol": -4.31}, "from_the_free_atom": {"r²SCAN": -8.56, "r²SCAN+rVV10": -8.99, "PBEsol": -8.84, "HSE06": -8.81, "DD-PBE0": -9.1}}, "references'_moments_μB": {"the_free_atom": 1.0, "an_atom_of_its_crystal": {"r²SCAN": 0.7, "r²SCAN+rVV10": 0.7, "PBEsol": 0.0}}, "mean_charge_levels_over_the_valence_edge_eV": {"r²SCAN": {"+3/+2": 4.26}, "r²SCAN+rVV10": {"+3/+2": 4.25}, "PBEsol": {"+3/+2": 3.87}, "HSE06": {"+3/+2": 5.16}, "DD-PBE0": {"+3/+2": 5.92}}, "methods_agree_on": {"the_stablest_charge": true, "the_sign_from_its_crystal": true, "the_sign_from_the_free_atom": true}, "by_charge": {"+2": {"mean_from_its_crystal_eV": {"r²SCAN": -2.68, "r²SCAN+rVV10": -2.91, "PBEsol": -2.51}, "mean_from_the_free_atom_eV": {"r²SCAN": -6.69, "r²SCAN+rVV10": -7.1, "PBEsol": -7.04, "HSE06": -6.59, "DD-PBE0": -6.75}, "r²SCAN_lowest_sites": {"cell 1": {"from_its_crystal_eV": -2.32, "charge_correction_in_that_eV": 0.79, "film's_bonds_changed": {"broken": {"Al–O": 9, "Hf–O": 3}, "made": {"Al–O": 5, "Hf–O": 4}}, "neighbours_Å": "O 2.02, O 2.09, O 2.21, O 2.21, O 2.30, O 2.40, O 2.72", "guest's_Bader_charge_e": 2.13, "cell's_moment_μB": 1.0, "lowest_empty_level": {"over_the_film's_valence_edge_eV": 3.9, "share_on_the_guest": 0.79}, "atoms_within_3.6_Å_of_the_guest_xyz": "O 1.36 -1.04 1.07; O -1.36 0.31 1.56; O 1.18 0.52 -1.80; O 1.72 1.37 0.23; O -0.30 -2.26 -0.34; O -2.23 -0.38 -0.81; O -1.72 2.10 0.11; Al 2.77 0.21 -0.74; Al 0.39 -2.72 1.26; Al -2.08 -2.15 -0.73; Al -2.96 0.77 0.52; Al 1.46 2.46 -1.40; Al -1.21 2.38 1.80; Al -1.29 -0.74 2.98; O 0.47 2.79 1.95; Al 1.22 -0.31 -3.35; O -0.38 -2.26 2.77"}, "cell 2": {"from_its_crystal_eV": -3.05, "charge_correction_in_that_eV": 0.52, "film's_bonds_changed": {"broken": {"Al–O": 1, "Hf–O": 4}, "made": {"Al–O": 2, "Hf–O": 1}}, "neighbours_Å": "O 1.97, O 2.09, O 2.12, O 2.13, O 2.38, O 2.93, O 2.93", "guest's_Bader_charge_e": 1.82, "cell's_moment_μB": 1.0, "guest's_Hirshfeld_moment_μB": 0.39, "highest_filled_level": {"over_the_film's_valence_edge_eV": 2.77, "share_on_the_guest": 0.37}, "atoms_within_3.6_Å_of_the_guest_xyz": "O 1.63 0.67 0.88; O -1.35 0.06 1.60; O 1.43 -1.25 -0.95; O -1.10 0.56 -1.74; O -1.57 -1.70 -0.56; Al 0.99 -0.66 -2.63; O 1.87 0.84 -2.09; O -1.42 2.56 0.23; Hf 1.23 -2.58 0.78; Al -2.38 -1.50 1.12; O 0.75 -1.48 2.58; Al -1.96 1.71 1.68; Al -2.10 1.92 -1.30; Al -1.96 -1.02 -2.27; Hf 3.16 0.27 -0.50; O -0.39 -1.81 -2.99; Hf 2.37 -0.07 2.66"}}}, "+3": {"mean_from_its_crystal_eV": {"r²SCAN": -4.55, "r²SCAN+rVV10": -4.79, "PBEsol": -4.31}, "mean_from_the_free_atom_eV": {"r²SCAN": -8.56, "r²SCAN+rVV10": -8.99, "PBEsol": -8.84, "HSE06": -8.81, "DD-PBE0": -9.1}, "r²SCAN_lowest_sites": {"cell 1": {"from_its_crystal_eV": -4.16, "charge_correction_in_that_eV": 1.16, "film's_bonds_changed": {"broken": {"Al–O": 12, "Hf–O": 2}, "made": {"Al–O": 6, "Hf–O": 5}}, "neighbours_Å": "O 1.93, O 2.06, O 2.11, O 2.12, O 2.36, O 2.84", "guest's_Bader_charge_e": 2.12, "cell's_moment_μB": 0, "lowest_empty_level": {"over_the_film's_valence_edge_eV": 3.97, "share_on_the_guest": 0.57}, "atoms_within_3.6_Å_of_the_guest_xyz": "O 0.92 1.69 -0.11; O -1.75 0.36 -1.02; O -1.20 0.90 1.49; O 1.96 -0.79 -0.15; O -1.48 -1.76 0.54; O 0.49 -1.37 -2.44; Al 2.62 1.12 0.01; Al -2.48 1.58 0.27; Al -2.15 -0.69 2.00; Al -2.83 -1.12 -0.55; Al 2.07 -1.69 -1.67; O -0.69 -0.94 3.03; O -0.06 1.63 -2.81; Al -1.77 1.17 -2.62; Al 1.16 2.63 -1.83; Al -0.52 0.90 3.29; O 3.08 0.35 1.62; O -3.44 0.00 0.78; O 2.67 1.58 -1.75"}, "cell 2": {"from_its_crystal_eV": -4.95, "charge_correction_in_that_eV": 0.73, "film's_bonds_changed": {"broken": {"Al–O": 11, "Hf–O": 15}, "made": {"Al–O": 8, "Hf–O": 12}}, "neighbours_Å": "O 1.96, O 1.99, O 2.03, O 2.04, O 2.05", "guest's_Bader_charge_e": 2.08, "cell's_moment_μB": 0, "atoms_within_3.6_Å_of_the_guest_xyz": "O -0.94 1.06 -1.35; O 1.92 0.54 -0.02; O 0.00 -1.75 -1.04; O -1.79 -0.74 0.64; O -0.43 1.21 1.60; Al -1.46 -0.07 2.33; Al 2.40 0.14 -1.62; O -0.27 -1.51 2.57; Hf -1.86 -2.32 -0.64; Al -1.04 2.76 1.07; O 1.40 0.86 -2.83; Al -0.33 1.58 -2.92; O 2.38 -1.60 -1.85; O 2.32 0.20 2.52; O -2.71 -1.06 -1.94; O 0.19 3.50 -0.10; Hf -3.01 1.03 -1.56; Al 3.35 0.57 1.10"}}}}, "charges_with_no_value": {"0": "In r²SCAN an electron lies in the film, away from the guest, in most or all of the cells.", "+1": "In r²SCAN an electron lies in the film, away from the guest, in most or all of the cells."}, "doubts": ["Some of these results are doubtful; see the notes after them."], "notes_on_the_results": {"doubts": ["At charge +2 in cell 1, in r²SCAN, r²SCAN+rVV10, PBEsol, HSE06 and DD-PBE0, an electron lies in the film, away from the guest.", "At charge +2 in cell 1, the film ends 1.19 eV lower in r²SCAN once the guest is taken out again, and that gain isn't counted.", "At charge +2 in cell 2, a site that was lower only by the film's own settling was passed over.", "At charge +3 in cell 1, the film ends 1.15 eV lower in r²SCAN once the guest is taken out again, and that gain isn't counted.", "At charge +3 in cell 2, a site that was lower only by the film's own settling was passed over."]}, "run_times": ["the guest's starting places, by geometry alone, 2 runs: 8 to 9 s each on 4 vCPUs (AMD EPYC 9755).", "relaxations with a learned potential, and not DFT, 16 runs (113 atoms): 8 to 23 s each on one shared H100.", "relaxations at each charge, in r²SCAN at the searches' cutoff, in our DFT code, 2 runs (113 atoms): 85 to 105 s each on one H100.", "relaxations at each charge, in r²SCAN at the searches' cutoff, in our DFT code, 9 runs (113 atoms): 150 to 1,437 s each on 4 vCPUs (AMD EPYC 9755).", "relaxations of the film with the guest taken out, in r²SCAN at the searches' cutoff, in our DFT code, 11 runs (112 atoms): 183 to 737 s each on 4 vCPUs (AMD EPYC 9755).", "single points in r²SCAN, with the search for lower states, in our DFT code, 10 runs (112 atoms): 74 to 311 s each on 8 vCPUs (AMD EPYC 9755).", "single points in r²SCAN, then r²SCAN+rVV10, then PBEsol, with the search for lower states, in our DFT code, 8 runs (112 to 113 atoms): 82 to 456 s each on 8 vCPUs (AMD EPYC, AMD EPYC 9755).", "single points in HSE06, then DD-PBE0, with the search for lower states, in our DFT code, 2 runs (112 atoms): 20 to 22 s each on one H200.", "single points in HSE06, then DD-PBE0, with the search for lower states, in our DFT code, 6 runs (113 atoms): 21 to 52 s each on one H100.", "the free atom in r²SCAN, in our DFT code (1 atoms): 70 s on 8 vCPUs (AMD EPYC).", "the free atom in r²SCAN+rVV10, in our DFT code (1 atoms): 98 s on 8 vCPUs (AMD EPYC).", "the free atom in PBEsol, in our DFT code (1 atoms): 54 s on 8 vCPUs (AMD EPYC).", "the free atom in HSE06, in our DFT code (1 atoms): 101 s on 8 vCPUs (AMD EPYC).", "the free atom in DD-PBE0, in our DFT code (1 atoms): 212 s on 8 vCPUs (AMD EPYC).", "the guest's own crystal, relaxed in r²SCAN, in our DFT code (2 atoms): 36 s on 8 vCPUs (AMD EPYC).", "the guest's own crystal, relaxed in r²SCAN+rVV10, in our DFT code (2 atoms): 35 s on 8 vCPUs (AMD EPYC).", "the guest's own crystal, relaxed in PBEsol, in our DFT code (2 atoms): 18 s on 8 vCPUs (AMD EPYC)."]}